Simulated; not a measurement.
{"formula": "Sr3YIr8", "space_group": "R3m", "property": "magnetic ground state among collinear orders", "method": {"name": "r²SCAN", "program": "dft", "known_error": "On metals with no moment on V to Ni or in an f shell in our tests, it told rightly whether a magnet has a net moment or is an antiferromagnet in 4 of 7, gave moments to 7 of 18 that have no magnetic order, and made weak magnets' moments several times too large. Its competing phases and elements may have used any of our builds. Put on one zero, their energies agreed within 0.13 meV per atom in nine of ten, but about one magnetic run in fifty ended in another state."}, "notes": ["The moments are spins alone, and a site's is that within a sphere whose radius is about 0.4 of its atom's shortest bond.", "A label such as Ir1 counts that element's sites, in the structure's order.", "The values with spin–orbit coupling rest on a further run, with no atom moved and the spins started along c. All the others leave it out."], "caution": "Some of these results are doubtful; see the notes after them.", "values": {"magnetic_order": "ferromagnetic", "kind_of_order_is_decided_in_this_method": false, "net_moment_μB_per_formula_unit": 1.52, "magnetisation_T": 0.079, "site_moments_μB": {"Ir1": 0.24, "Ir2": 0.21, "Ir3": 0.18, "Ir4": 0.2}, "spin_polarisation_at_fermi_level_percent": -18, "with_spin_orbit": {"sizes_of_spin_moments_μB": {"Ir": 0.0}, "net_spin_moment_μB_per_formula_unit": 0.0}, "without_it_on_the_same_k_points": {"sizes_of_spin_moments_μB": {"Ir": 0.2}, "net_spin_moment_μB_per_formula_unit": 1.45}, "list_of_orders": [{"order": "parallel spins", "energy_meV_per_magnetic_atom": 0}, {"order": "no moments", "energy_meV_per_magnetic_atom": 3.9}]}, "structure": {"cell": {"a": 5.42, "c": 26.486}, "sites": [["Sr", "3a", 0, 0, 0], ["Sr", "3a", 0, 0, 0.124], ["Sr", "3a", 0, 0, 0.4969], ["Y", "3a", 0, 0, 0.6232], ["Ir", "3a", 0, 0, 0.3106], ["Ir", "3a", 0, 0, 0.8106], ["Ir", "9b", 0.1646, 0.8354, 0.8963], ["Ir", "9b", 0.1686, 0.8314, 0.392]], "relaxed_in": "r²SCAN", "starting_structure": "a calculated one from the Alexandria database"}, "ground_state": {"method": "r²SCAN", "program": "dft", "energy_above_hull_meV_per_atom": 41}, "notes_on_the_results": {"notes": ["By their coarse meshes of k-points, the list's energies can be several meV off.", "The polarisation is averaged over about 0.1 eV, and is negative since it favours the minority spin.", "The magnetic order is undecided, since the lowest states are too close to rank with confidence. One of them has no moments, and the values are for another. DFT often gives a metal weak moments that the real one lacks, so this one's may not be real.", "This is the lowest state found from nine collinear starts. The list's distances and energies, per Ir, are from rougher runs with fewer k-points, on the structure relaxed from parallel spins. With the two compared states relaxed and with the full k-points, the best other state lies 3.9 meV per Ir higher.", "Its states at the Fermi level have no value with spin–orbit coupling, since the ground state and the further runs with it and without it don't all have the same net moment, which may or may not be the coupling's doing.", "The moments vanish in a run with spin–orbit coupling, so the magnetic order that is given may exist only without it."]}}